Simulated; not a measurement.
{"formula": "WRu3", "space_group": "P-6m2", "property": "relaxed structure and formation energy", "method": {"name": "r²SCAN", "program": "dft", "known_error": "On alloys and other crystals with few anions or none in our tests, it missed measured formation enthalpies by 0.05 eV per atom and volumes by 1.5% on average. Its competing phases and elements may have used one too. Put on one zero, their energies agreed within 0.13 meV per atom in nine of ten, but about one magnetic run in fifty ended in another state."}, "notes": ["A learned potential took the relaxation's first steps, and DFT finished it. No distortion of lower symmetry was looked for, except any that an order of spins or orbitals brings, so the crystal may be unstable against one.", "The values with spin–orbit coupling rest on a further run, with no atom moved. All the others leave it out.", "The hull is built from a list of measured and predicted phases of these elements, in the same method. Most of those were relaxed by a learned potential and then loosely by DFT, which in a few left the potential's cell as it was.", "In our tests the cohesive energies of 22 transition metals missed by 0.4 eV per atom on average, and a compound carries its elements' errors in proportion.", "The states at the Fermi level are averaged over about 0.1 eV.", "A label such as Ru1 counts that element's sites, in the structure's order.", "The formation energy is relative to bcc W and hcp Ru."], "caution": "Some of these results are doubtful; see the notes after them.", "structure": {"cell": {"a": 2.737, "c": 8.707}, "sites": [["W", "1a", 0, 0, 0], ["Ru", "1b", 0, 0, 0.5], ["Ru", "2h", "1/3", "2/3", 0.2563]], "relaxed_in": "r²SCAN", "before_relaxation": {"source": "an ordered model of a disordered alloy, made by putting other elements into a structure from the Materials Project or the Crystallography Open Database and relaxing it with the learned potential PET-OMat", "space_group": "P-6m2", "cell": {"a": 2.755, "c": 8.775}, "sites": [["W", "1a", 0, 0, 0], ["Ru", "1b", 0, 0, 0.5], ["Ru", "2h", "1/3", "2/3", 0.2568]]}}, "values": {"formation_energy_eV_per_atom": 0.08, "energy_above_hull_meV_per_atom": 131, "cohesive_energy_eV_per_atom": 6.63, "band_gap_eV": 0.0, "states_at_fermi_level_per_eV_per_atom": 0.98, "unenhanced_sommerfeld_coefficient_mJ_per_K2_per_mol_of_atoms": 2.3, "density_g_per_cm3": 14.31, "volume_Å3_per_atom": 14.13, "magnetic_order": "none", "formation_energy_with_spin_orbit_eV_per_atom": 0.081, "band_gap_with_spin_orbit_eV": 0.0, "states_at_fermi_level_with_spin_orbit_per_eV_per_atom": 0.98, "dimensions_of_bonding": 3, "is_polar": false, "nearest_neighbours_Å": {"Ru–Ru": 2.65, "W–Ru": 2.73}, "neighbours": {"W": "6 Ru at 2.73 Å and 6 W at 2.74 Å [anticuboctahedron]", "Ru1": "12 Ru (6 at 2.65 and 6 at 2.74 Å) [anticuboctahedron]", "Ru2": "9 Ru (3 at 2.65 and 6 at 2.74 Å) and 3 W at 2.73 Å [anticuboctahedron]"}, "lowest_mixture_of_other_formulas": [{"formula": "W3Ru13", "space_group": "P-6m2", "share_of_atoms": 0.923, "formation_energy_eV_per_atom": -0.052, "structure_is_from": "our own calculations"}, {"formula": "W", "share_of_atoms": 0.077}], "energy_above_that_mixture_meV_per_atom": 128}, "notes_on_the_results": {"notes": ["The crystal lies 131 meV per atom above another structure of this formula, one from the Materials Project in space group P6_3/mmc. That structure has a formation energy of −0.051 eV per atom and 14.0 Å³ per atom, and is listed with 8 atoms in its primitive cell. On its own mesh of k-points, that structure's gap is zero in r²SCAN.", "No lower state came from starting with parallel or opposed spins."]}, "run_times": {"relaxation_and_ground_state": ["The learned potential PET-MAD, first guess at the structure, which DFT may not use (4 atoms): 9 s on 4 vCPUs (Intel Xeon).", "r²SCAN single point, 16 runs: from 6 s (4 atoms, 192 k-points, spin-polarised) to 24 s (8 atoms, 392 k-points, spin-polarised, light settings) on 4 vCPUs (AMD EPYC), summing to 3.6 min.", "r²SCAN relaxation (4 atoms, 980 k-points, 7 steps): 10 s on 4 vCPUs (AMD EPYC).", "r²SCAN relaxation (4 atoms, 4,608 k-points, 5 steps): 12 s on 16 vCPUs (AMD EPYC).", "r²SCAN single point with band energies (4 atoms, 980 k-points, bands at 305 k-points): 15 s on 4 vCPUs (AMD EPYC).", "r²SCAN single point with density of states (4 atoms, 3,087 k-points): 15 s on 4 vCPUs (AMD EPYC).", "r²SCAN+SOC single point with density of states (4 atoms, 3,087 k-points): 13 s on 16 vCPUs (AMD EPYC).", "Together these used 24 vCPU-minutes."]}}